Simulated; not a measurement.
{"material": "amorphous SiO₂/largely crystalline HfO₂ with an oxide layer of 50% In and 50% La, at 10.9×10¹⁴ cations/cm²", "family": "thinner and thicker dipole layers between amorphous silica and largely crystalline hafnia", "design": {"dopant": "In", "codopant": "La", "share": 50, "cations": 12}, "added_cations_1e14_per_cm2": {"In": 5.44, "La": 5.44}, "method": "Learned potentials made this structure. NEP89 quenched the two films, and PET-MAD relaxed them, and then, with every mass set to 25 u, melted the middle of the stack at 5000 K, held it at 3200 K for 4.5 ps, cooled it to 1400 K in 9 ps and then to 100 K, and relaxed it. r²SCAN at 500 eV (PAW, Γ point, dipole correction) then relaxed it for up to 12 steps, towards 0.12 eV/Å. Atoms tagged 0 stayed where the potentials put them, and those tagged 2 moved as one body. The undoped stacks' and crystalline oxides' values were calculated beforehand in the DFT code, with the same PAW files. A threshold shift is the vacuum step of a blank, which is the same stack with a layer of HfO₂, less this stack's. The blank's layer has as many cations as this one. What HSE06 adds to the blank is taken from a blank with eight. No cell was tested for whether bonds still join the silica to the hafnia.", "check_against_measurements": "At this dose the method failed its check. With La, Al and Y, mean shifts from the blank were 0.37 V off, where predicting no shift gives 0.29, though the three came out in the measured order. From the stack with no layer, which wasn't the check's zero, they were 0.20 V off. The measured values were interpolated or scaled from other doses, and the other elements and quantities are unchecked at this one. No measured shift was compared for In. Measured with La alone, in other stacks: −55 mV for each 10¹⁴/cm² (Suarez-Segovia et al., IEEE Electron Device Letters), and −0.35 V from a cap of unknown dose (Sato et al., VLSI Symposium 2008).", "limits": "There is no silicon channel, gate metal or fixed charge, and the layer was put at the interface by hand. The potentials have no explicit long-range electrostatics. PET-MAD's energies favour large dipoles more than r²SCAN's do, so it probably exaggerates differences between layers. The slab's free faces can set its gap. The melt's height is fixed by an assumed volume for each oxide, which the added thickness mostly repeats.", "note": "This is one small glass. Its step scatters from glass to glass by 0.6 to 1.2 V, depending on the layer, so only the mean of many is a prediction. A state's shares are as the DFT code divides it among the atoms, and another division would give other shares.", "zero_of_the_shifts": "The blank only adds HfO₂ to HfO₂, which should shift nothing, yet its vacuum step lies 0.41 ± 0.05 V from that of the stack with no layer, for an unknown cause. So the zero of these shifts is unsure by about that much, and those from the blank were mostly more negative than the measured ones.", "threshold_shift_of_all_cells_V": {"mean": -0.712, "standard_error": 0.066, "cells": 126, "mean_from_the_stack_with_no_layer": -0.309}, "r2SCAN": {"vacuum_step_hafnia_less_silica_eV": -0.659, "slab_gap_eV": 3.211, "highest_filled_state_shares": {"O": 0.95, "Si": 0.0, "Hf": 0.04, "La": 0.0, "In": 0.0}, "lowest_empty_state_shares": {"O": 0.55, "Si": 0.03, "Hf": 0.02, "La": 0.03, "In": 0.37}, "threshold_shift_V": -0.866, "largest_force_left_eV_per_angstrom": 0.08, "dopants": {"In": {"effective_coordination_number": 4.58, "oxygen_bond_angstrom": 2.118, "share_of_its_oxygens_on_Si": 0.24, "share_of_its_oxygens_on_Hf": 0.64}, "La": {"effective_coordination_number": 5.13, "oxygen_bond_angstrom": 2.429, "share_of_its_oxygens_on_Si": 0.5, "share_of_its_oxygens_on_Hf": 0.6}}, "Si_O_Si_bridges": 40, "oxygens_on_one_Si": 16, "O_O_bonds": 0}, "structure_from_the_learned_potentials": {"cell_angstrom": [10.5, 10.5, 31.0], "elements": "O O Si Si O O O O O Si O O O Si Si Si O O Si O Si O O Si O Si O Si O O O O O O O Si Si O Si O Si Si Si O O O Si Si O Si O O O O Si O O Si O O O O O O Si O O O O O Si O Hf O O O O Hf Hf Hf O O O O O Hf O Hf O Hf O O O O Hf Hf O O Hf O O O Hf Hf Hf O O O O Hf O O Hf O O Hf Hf O O O O O O O O Hf O Hf O O O O Hf O O O Hf Hf O Hf O O Hf O O O O La La O O O In O La O In O La O In In In O O O O O La In O La O O", "tags": "010111000101001111101011001110110110000000100001010000011011101101010011221212221111212121112222121211121222112221121122122111121112122122211212111111111111111111111111111111", "positions_angstrom": [[4.548, 9.423, 6.423], [9.846, 3.562, 9.456], [1.286, 8.733, 9.032], [0.582, 2.573, 9.836], [2.96, 10.044, 12.532], [3.824, 0.237, 10.238], [8.358, 1.677, 8.594], [8.595, 7.397, 7.887], [8.01, 4.345, 7.699], [4.302, 6.646, 10.406], [7.079, 8.586, 5.934], [0.152, 1.636, 11.067], [4.397, 6.359, 8.81], [4.321, 5.8, 7.314], [2.36, 4.985, 18.388], [3.032, 9.559, 10.993], [8.918, 8.596, 10.305], [4.072, 2.099, 16.164], [6.379, 6.817, 12.568], [0.946, 1.65, 8.576], [9.337, 7.291, 9.385], [2.76, 8.645, 8.345], [5.986, 1.518, 9.87], [3.814, 0.352, 13.693], [8.089, 6.135, 5.708], [7.242, 4.876, 6.354], [8.602, 0.096, 12.036], [4.346, 1.707, 9.878], [7.491, 8.046, 12.512], [6.336, 0.711, 5.452], [3.65, 8.081, 10.82], [3.464, 5.422, 11.07], [6.229, 2.314, 7.491], [5.943, 4.577, 19.864], [3.053, 1.825, 13.85], [0.662, 1.818, 6.965], [0.393, 9.435, 6.358], [3.767, 2.085, 8.425], [6.037, 2.273, 5.893], [2.039, 2.406, 6.389], [8.977, 3.139, 8.162], [6.831, 1.205, 8.492], [9.426, 1.521, 12.146], [0.237, 0.528, 6.059], [6.647, 10.227, 7.87], [4.456, 2.57, 5.752], [3.451, 2.866, 7.008], [8.778, 8.916, 11.914], [1.895, 8.942, 5.916], [2.766, 3.977, 11.294], [9.952, 2.892, 6.88], [6.951, 3.549, 5.382], [3.434, 4.455, 7.29], [9.718, 8.455, 5.764], [8.378, 7.651, 6.3], [4.039, 2.83, 11.066], [1.829, 3.56, 10.047], [3.227, 8.516, 6.771], [8.43, 2.799, 11.905], [5.379, 0.666, 13.58], [2.285, 5.319, 20.006], [3.613, 6.975, 6.443], [2.3, 3.975, 15.35], [5.77, 6.705, 11.046], [6.135, 9.835, 6.373], [8.915, 5.984, 10.211], [0.512, 7.299, 9.209], [5.244, 6.982, 13.715], [0.296, 9.447, 7.971], [5.799, 5.492, 6.748], [3.518, 3.005, 14.923], [1.514, 9.5, 10.428], [1.54, 0.131, 24.088], [5.374, 8.885, 23.609], [2.949, 1.228, 18.575], [0.171, 0.135, 25.561], [1.581, 7.168, 22.005], [9.377, 1.88, 25.189], [1.539, 7.131, 24.087], [9.377, 8.879, 25.191], [6.506, 4.09, 17.083], [0.733, 8.194, 15.958], [9.608, 8.533, 17.943], [7.082, 9.055, 19.334], [5.42, 7.134, 25.567], [5.043, 8.736, 18.361], [8.231, 0.13, 25.617], [8.806, 7.826, 19.62], [2.651, 1.881, 23.805], [1.204, 8.105, 18.005], [1.322, 3.739, 21.96], [6.573, 0.023, 22.011], [0.172, 7.134, 25.562], [8.231, 3.631, 25.616], [4.124, 8.88, 25.192], [6.788, 7.131, 24.094], [9.369, 9.504, 20.672], [0.124, 5.387, 23.604], [8.473, 0.569, 19.495], [7.899, 1.881, 23.805], [4.374, 9.672, 20.196], [10.456, 1.498, 19.54], [3.199, 0.281, 16.775], [1.539, 3.631, 24.088], [0.65, 8.877, 21.342], [8.231, 7.13, 25.618], [5.42, 0.133, 25.566], [7.9, 5.382, 23.804], [4.293, 2.022, 20.801], [6.253, 1.864, 21.403], [7.902, 8.88, 23.805], [5.42, 3.633, 25.568], [4.123, 5.38, 25.194], [0.347, 7.195, 19.706], [8.749, 9.621, 15.163], [4.124, 1.88, 25.194], [6.167, 5.721, 18.12], [6.529, 6.87, 21.906], [0.125, 8.885, 23.605], [5.373, 5.386, 23.61], [1.9, 6.29, 17.527], [0.171, 3.632, 25.56], [2.979, 3.632, 25.616], [3.956, 4.831, 17.939], [9.198, 6.75, 21.435], [0.517, 5.556, 21.254], [6.734, 3.736, 22.044], [6.789, 0.13, 24.094], [6.609, 1.425, 19.448], [5.282, 10.439, 17.23], [1.457, 3.665, 18.165], [2.979, 0.131, 25.616], [7.74, 5.273, 21.116], [0.124, 1.886, 23.603], [2.653, 8.881, 23.801], [1.531, 0.157, 21.909], [9.376, 5.381, 25.19], [6.788, 3.631, 24.094], [5.373, 1.886, 23.61], [0.234, 2.137, 17.586], [1.635, 9.415, 19.676], [2.978, 7.131, 25.615], [2.945, 0.505, 20.387], [2.652, 5.381, 23.803], [5.364, 7.243, 16.994], [3.114, 8.907, 17.606], [1.906, 3.972, 12.614], [4.989, 2.643, 18.349], [6.158, 2.893, 12.803], [9.958, 3.282, 16.136], [9.608, 4.853, 13.845], [10.086, 8.554, 12.768], [9.129, 7.793, 15.974], [7.053, 5.318, 12.771], [0.578, 9.874, 14.32], [7.963, 6.204, 16.36], [0.589, 3.473, 14.241], [10.198, 1.596, 13.592], [7.234, 0.63, 15.756], [7.331, 2.625, 14.684], [8.198, 4.307, 15.563], [10.305, 2.365, 21.477], [8.934, 4.943, 11.913], [8.392, 1.702, 21.131], [5.005, 7.123, 19.663], [9.457, 4.274, 20.824], [4.655, 4.019, 14.359], [1.229, 0.803, 16.464], [3.979, 6.157, 15.35], [5.88, 8.735, 21.318], [7.819, 6.131, 19.222], [4.344, 5.487, 21.279], [8.787, 1.181, 17.596], [3.29, 9.944, 14.937]]}, "structure_after_r2SCAN": {"cell_angstrom": [10.5, 10.5, 31.0], "elements": "O O Si Si O O O O O Si O O O Si Si Si O O Si O Si O O Si O Si O Si O O O O O O O Si Si O Si O Si Si Si O O O Si Si O Si O O O O Si O O Si O O O O O O Si O O O O O Si O Hf O O O O Hf Hf Hf O O O O O Hf O Hf O Hf O O O O Hf Hf O O Hf O O O Hf Hf Hf O O O O Hf O O Hf O O Hf Hf O O O O O O O O Hf O Hf O O O O Hf O O O Hf Hf O Hf O O Hf O O O O La La O O O In O La O In O La O In In In O O O O O La In O La O O", "tags": "010111000101001111101011001110110110000000100001010000011011101101010011221212221111212121112222121211121222112221121122122111121112122122211212111111111111111111111111111111", "positions_angstrom": [[4.548, 9.423, 6.423], [9.859, 3.541, 9.461], [1.286, 8.733, 9.032], [0.631, 2.589, 9.832], [3.036, 10.039, 12.436], [3.907, 0.127, 10.112], [8.358, 1.677, 8.594], [8.595, 7.397, 7.887], [8.01, 4.345, 7.699], [4.388, 6.609, 10.409], [7.079, 8.586, 5.934], [0.323, 1.612, 11.062], [4.397, 6.359, 8.81], [4.321, 5.8, 7.314], [2.85, 4.623, 18.251], [3.086, 9.502, 10.918], [8.956, 8.597, 10.274], [4.433, 1.833, 16.081], [6.536, 6.752, 12.499], [0.946, 1.65, 8.576], [9.349, 7.274, 9.382], [2.76, 8.645, 8.345], [6.009, 1.516, 9.869], [4.039, 0.256, 13.536], [8.089, 6.135, 5.708], [7.242, 4.876, 6.354], [8.806, 0.012, 12.084], [4.364, 1.639, 9.852], [7.644, 7.983, 12.501], [6.336, 0.711, 5.452], [3.644, 7.997, 10.828], [3.639, 5.328, 11.067], [6.229, 2.314, 7.491], [6.392, 4.215, 19.776], [3.294, 1.715, 13.811], [0.662, 1.818, 6.965], [0.393, 9.435, 6.358], [3.767, 2.085, 8.425], [6.037, 2.273, 5.893], [2.039, 2.406, 6.389], [8.977, 3.139, 8.162], [6.831, 1.205, 8.492], [9.645, 1.429, 12.184], [0.237, 0.528, 6.059], [6.647, 10.227, 7.87], [4.456, 2.57, 5.752], [3.451, 2.866, 7.008], [8.933, 8.836, 11.9], [1.895, 8.942, 5.916], [2.864, 3.924, 11.266], [9.952, 2.892, 6.88], [6.951, 3.549, 5.382], [3.434, 4.455, 7.29], [9.718, 8.455, 5.764], [8.378, 7.651, 6.3], [4.044, 2.716, 11.053], [1.856, 3.609, 10.036], [3.227, 8.516, 6.771], [8.667, 2.719, 11.944], [5.573, 0.552, 13.239], [2.797, 4.954, 19.866], [3.613, 6.975, 6.443], [2.619, 3.786, 15.341], [5.875, 6.739, 10.99], [6.135, 9.835, 6.373], [8.963, 5.965, 10.223], [0.512, 7.299, 9.209], [5.409, 6.891, 13.647], [0.296, 9.447, 7.971], [5.799, 5.492, 6.748], [3.838, 2.82, 14.924], [1.546, 9.5, 10.414], [2.123, -0.276, 23.939], [5.958, 8.478, 23.46], [3.419, 0.871, 18.463], [0.754, -0.272, 25.412], [2.14, 6.763, 21.852], [9.96, 1.474, 25.039], [2.122, 6.724, 23.938], [9.96, 8.473, 25.042], [7.015, 3.685, 17.077], [1.185, 7.817, 15.786], [10.104, 8.189, 17.821], [7.6, 8.677, 19.171], [6.003, 6.727, 25.418], [5.516, 8.4, 18.198], [8.814, -0.276, 25.467], [9.321, 7.431, 19.488], [3.235, 1.474, 23.655], [1.678, 7.757, 17.865], [1.876, 3.336, 21.804], [7.138, -0.388, 21.86], [0.755, 6.727, 25.412], [8.814, 3.225, 25.466], [4.707, 8.473, 25.043], [7.371, 6.724, 23.944], [9.89, 9.103, 20.532], [0.707, 4.98, 23.454], [8.97, 0.161, 19.35], [8.483, 1.475, 23.655], [4.875, 9.3, 20.046], [10.961, 1.096, 19.393], [3.636, -0.032, 16.649], [2.122, 3.224, 23.938], [1.166, 8.465, 21.205], [8.814, 6.724, 25.468], [6.003, -0.274, 25.416], [8.483, 4.975, 23.654], [4.818, 1.601, 20.685], [6.79, 1.46, 21.273], [8.485, 8.474, 23.656], [6.003, 3.226, 25.418], [4.707, 4.974, 25.044], [0.848, 6.807, 19.55], [9.161, 9.294, 15.124], [4.708, 1.473, 25.044], [6.642, 5.372, 18.017], [7.082, 6.492, 21.761], [0.708, 8.479, 23.455], [5.957, 4.979, 23.46], [2.393, 5.946, 17.403], [0.754, 3.226, 25.41], [3.562, 3.225, 25.466], [4.437, 4.481, 17.8], [9.747, 6.361, 21.307], [1.047, 5.155, 21.112], [7.325, 3.314, 21.9], [7.372, -0.277, 23.944], [7.112, 1.022, 19.315], [5.731, 10.128, 17.082], [1.927, 3.317, 18.052], [3.562, -0.276, 25.466], [8.268, 4.882, 20.996], [0.707, 1.479, 23.453], [3.236, 8.475, 23.652], [2.066, -0.262, 21.774], [9.959, 4.974, 25.04], [7.371, 3.225, 23.944], [5.956, 1.48, 23.46], [0.675, 1.808, 17.478], [2.151, 9.016, 19.534], [3.562, 6.724, 25.465], [3.449, 0.128, 20.257], [3.235, 4.975, 23.653], [5.807, 6.887, 16.889], [3.59, 8.547, 17.401], [2.051, 3.934, 12.609], [5.462, 2.284, 18.277], [6.382, 2.768, 12.736], [10.331, 3.001, 16.083], [9.854, 4.697, 13.846], [10.275, 8.386, 12.652], [9.565, 7.432, 15.871], [7.22, 5.257, 12.645], [0.9, 9.626, 14.227], [8.362, 5.89, 16.336], [0.885, 3.309, 14.223], [10.482, 1.414, 13.589], [7.68, 0.359, 15.658], [7.625, 2.353, 14.578], [8.54, 3.98, 15.533], [10.831, 1.969, 21.33], [9.145, 4.894, 11.925], [8.919, 1.299, 20.976], [5.516, 6.793, 19.536], [9.986, 3.884, 20.688], [4.968, 3.842, 14.362], [1.648, 0.457, 16.374], [4.194, 6.008, 15.322], [6.418, 8.349, 21.134], [8.3, 5.749, 19.124], [4.829, 5.161, 21.165], [9.259, 0.824, 17.465], [3.673, 9.763, 14.765]]}, "run_times": ["melt and quench of 2 cells with the learned potential PET-MAD, 64 runs (174 atoms): 2,218 to 4,965 s each on 4 vCPUs (AMD EPYC, Intel Xeon).", "r²SCAN relaxation, 128 runs (174 atoms): 149 to 1,180 s each on 16 vCPUs (AMD EPYC, Intel Xeon).", "HSE06 single point, 4 runs (174 atoms): 470 to 795 s each on 16 vCPUs (AMD EPYC, Intel Xeon)."]}